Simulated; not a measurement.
{"formula": "BaZn2Sn2", "space_group": "I4/mmm", "property": "optical response and colour of a metal", "method": {"name": "r²SCAN", "program": "dft", "known_error": "In our tests on 21 metals, its reflectance near 633 nm missed the measured one by 4 percentage points in the median, but by 19 to 28 in copper, TiN and AuAl₂, and in an earlier test by 38 in VN."}, "notes": ["The spectrum is that of independent particles, without local fields or spin–orbit coupling. The free electrons' damping isn't calculated, but taken as 0.1 eV. The transitions between bands are smeared by 0.1 eV, and their lifetimes, which would smooth peaks and dips, are left out.", "A reflectance is a flat surface's at normal incidence, and the colour is that of its mirror reflection in daylight. They and ε are means over polarisations. The film is free-standing and has that mean ε, and the sunlight is AM1.5G. The sphere is far smaller than the wavelength, and a value for a range is a mean over photon energy. The dip is the lowest clear local minimum from 390 to 750 nm, and its place is only rough.", "The lowest plasmon is taken as the first energy at which ε₁ rises through zero with an ε₂ under 2, or under 5 if that zero is sharp. The strongest peak of energy loss can lie far higher. Over 8 eV ε₁ often grazes zero, so the plasmon can be many eV wide, and another zero could have counted. Its energy hasn't been tested against measurement."], "caution": "The crystal's structure or ground state is in some doubt; see the notes after the results.", "structure": {"cell": {"a": 4.694, "c": 11.552}, "sites": [["Ba", "2a", 0, 0, 0], ["Zn", "4e", 0, 0, 0.3924], ["Sn", "4d", 0, 0.5, 0.25]], "relaxed_in": "r²SCAN", "starting_structure": "a calculated one from the Alexandria database"}, "values": {"unscreened_plasma_energy_of_free_electrons_eV": 5.09, "least_unscreened_plasma_energy_over_polarisations_eV": 2.38, "polarisation_of_plasmon_and_onset": "across c", "lowest_plasmon_eV": 11.19, "interband_onset_eV": null, "reflectance_percent": {"450 nm": 55, "550 nm": 57, "633 nm": 58, "650 nm": 59}, "permittivity_at_633_nm": {"ε1": -2.2, "ε2": 20}, "dip_in_reflectance": {"wavelength_nm": 450, "reflectance_percent": 55}, "interband_ε2": {"0.5 eV": 56, "0.75 eV": 30, "1 eV": 18, "1.25 eV": 23, "1.5 eV": 21, "2 eV": 20, "3 eV": 17, "5 eV": 5.6}, "plasmonic_quality_−ε1/ε2_at_633_nm": 0.11, "colour_CIELAB": {"L*": 80, "a*": 0, "b*": 1, "C*": 1}, "sunlight_absorbed_by_an_opaque_piece_percent": 37, "daylight_through_a_10_nm_film_percent": 22, "width_of_hyperbolic_range_eV": 0.33, "absorption_of_a_small_sphere_in_water_um2_per_um3": {"400 to 700 nm": 14, "700 to 1350 nm": 4.1}, "mean_interband_ε2_from_800_to_2500_nm": 26}, "ground_state": {"method": "r²SCAN", "program": "dft", "energy_above_hull_meV_per_atom": 30, "magnetic_order": "none"}, "notes_on_the_results": {"notes": ["The free electrons' plasma energy is 5.09 eV (6.0 across c and 2.4 along c). The plasmon is given for light polarised across c, where the crystal conducts best. With the transitions between bands, the lowest plasmon lies at 11.19 eV, where that polarisation's ε₁ rises through zero and ε₂, with the free electrons' part, is 0.49.", "For light polarised across c, the ε₂ of the transitions between bands is already over 1 at 0.3 eV, the lowest energy that is looked at, so no onset is given. A clear window, in which it stays under 1 just above the plasmon, is looked for only where the plasmon lies under 5 eV.", "At 633 nm, by axis, ε is −6.5 + 18i across c and 6.6 + 26i along c. Depending on the polarisation, it reflects 60% across c and 54% along c, a contrast of 6 points.", "The absorption of a small sphere of it in water has no strong, clear peak between 0.5 and 5 eV, but rises to 95 μm² per μm³ by 5 eV. The sphere's plasmon needs ε₁ near −3.5 and a small ε₂.", "From 0.77 eV to 1.10 eV the crystal is hyperbolic: ε₁ is negative for one polarisation and positive for another, and in both larger in size than ε₂. The loss matters least at 0.86 eV, where ε is −53 + 36i across c and 15 + 9.7i along c. Its lower end is set by the positive ε₁, and just beyond it ε is 11 + 12i along c. Its upper end is set by the negative ε₁, and just beyond it ε is −25 + 26i across c.", "The remaining notes are on the crystal's structure and ground state.", "The crystal lies 30 meV per atom above another structure of this formula, a measured one (COD 7222661) in space group P4/nmm."]}, "run_times": {"this_property": ["r²SCAN single point with independent-particle optics (5 atoms, 512 k-points, 73 bands, k·p interpolation between the k-points): 41 s on 4 vCPUs (Intel Xeon)."]}}